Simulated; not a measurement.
{"pair": "Rb–Bi", "atomic_numbers": [37, 83], "series": ["Short-range repulsion between Rb and another atom", "Short-range repulsion between Bi and another atom"], "about": "The energy of two neutral atoms as they're pushed together, over that of the separate atoms in the same method. It sets how an ion scatters and slows in plasma etching, sputtering and implantation. Each value is that of the lowest electronic state found with the nuclei at rest. A real collision can be too fast to stay in that state, and can eject electrons, and in a solid the neighbours change the last few eV.", "method": "All-electron calculations in PySCF, spin-unrestricted, with scalar relativity (spin-free X2C), Gaussian nuclei, density fitting and no spin–orbit coupling. The basis is Dyall's uncontracted all-electron triple-zeta one, to which we added even-tempered diffuse functions, and d and f functions in its gaps. It has no counterpoise correction. Of the functionals, r²SCAN is the main one, and only ωB97M-V has a term for dispersion.", "search": "At each distance r²SCAN searched the spins and the numbers of filled σ, π, δ and φ orbitals, in the like double-zeta basis, with real orbitals and the symmetry C2v. It moved one electron at a time, tried the neighbouring distances' configurations and orbitals, and tried opposite spins on the two atoms. The other methods ranked up to twelve of its configurations within 2 eV of its lowest, in that basis. Its own lowest few and each of theirs were then run in the triple-zeta basis, where each method gives its lowest. They all start from r²SCAN's orbitals, so they can miss a state that it puts higher or lacks, as where Hartree–Fock would part the two spins further, or slide into another of the same symmetry. No solution's stability was tested, so one may be a saddle point, and too high. For each free atom, up to eight within 2 eV were run in every method. A d-block atom was also run from every high-spin filling of its s and d orbitals, and of their hybrids. Under about 100 eV, Hartree–Fock then made a like search of its own for the pair, and gives the lower of its two results. MP2 and CCSD(T) weren't run on that search's states.", "correlated_methods": "CCSD(T) is unrestricted MP2 in the triple-zeta basis, plus the difference between CCSD(T) and MP2 in the double-zeta one, without its highest empty orbitals. For the pair it's the lowest over the configurations that are lowest in r²SCAN, ωB97M-V or MP2. A run with an amplitude over 0.6 has broken down, and isn't counted, for the pair or for an atom. CCSD(T) also needs the same Hartree–Fock determinant in both bases. So under 100 eV it isn't given where a jump in the difference between their MP2 correlation energies suggests otherwise, as at about 0.2% of points. MP2 and CCSD(T) correlate the outer 24 of the 120 electrons, and are given only at distances where a gap still lies between those and the rest. In MP2 tests of four heavy pairs that freeze shallow shells, that raised the repulsion by up to 4% at 20 to 110 eV, and by up to 16% at a few eV.", "formulas": "ZBL, Kr–C and Molière aren't calculations of this pair. They're the general screened Coulomb formulas that simulators of sputtering and implantation use, with the last two on Firsov's screening length, as in SDTrimSP's manual (Mutzke et al., report IPP 2019-02).", "numerical_checks": "A sample of 89 pairs was searched again, about twice as widely. Atoms with open d shells are the hardest to search, and there is one such atom in 39 of those pairs, and two in 14. Of the sample's 1845 distances, the second search was over 0.05 eV lower at 5 (at worst by 0.08 eV, for Mg–La at 2.2 Å, or 4% of its energy of 2.11 eV), and the first at 4 (at worst by 0.12 eV, for Br–Zr at 2 Å, or 7.1% of its energy of -1.67 eV). At 24 test geometries of 12 pairs, a much finer grid, exact integrals on the same density, and dropping fewer nearly dependent functions each moved r²SCAN's repulsion by at most 0.004 eV, and at most 0.7%.", "lab_check": "This sort of pair hasn't been checked against measurements, which we have only for pairs of noble gases. Pairs of noble gases missed our check against 26 curves of 14 pairs, which were fitted to the scattering of fast beams between 1954 and 1974, and mostly come from one review (Leonas, Sov. Phys. Usp. 15, 266 (1973)). At the middles of those curves, from 0.4 to 78 eV, r²SCAN's closest approach is off by a mean 5.4% (the mark was 5%, the signed mean is +3.7% and the worst 13%), CCSD(T)'s by 5.4% and the ZBL formula's by 9.7%. In its changes between pairs, of a mean 0.61 Å, r²SCAN is off by 21% (the mark was a third), with the right sign in 219 of the 222 over 0.1 Å.", "doubts": ["All the methods lack spin–orbit coupling, which is strong in Bi. In rough tests of six pairs with W, Pt, Pb or Bi (smeared r²SCAN without spin, in the double-zeta basis), it raised the repulsion by 8 to 48% at 2 to 5 eV, and moved it by up to 5% near 35 eV, and by at most 0.6% over 200 eV. So the last few eV are probably too low, and the free atom's spin needn't be the real one's."], "free_atoms_in_r²SCAN": {"Rb": {"spin": 1, "highest_filled_level_eV": -2.49}, "Bi": {"spin": 3, "highest_filled_level_eV": -5.56}}, "energies_eV": [{"distance_Å": 0.35, "r²SCAN": 10440.7, "LDA": 10414.1, "PBE0": 10434.6, "ωB97M-V": 10440.3, "Hartree–Fock": 10460.2, "ZBL": 11219.1, "Kr–C": 9989.1, "Molière": 11467.2}, {"distance_Å": 0.4, "r²SCAN": 7211.4, "LDA": 7188.4, "PBE0": 7206.3, "ωB97M-V": 7211.2, "Hartree–Fock": 7229.7, "ZBL": 7706.6, "Kr–C": 6789.1, "Molière": 8153.6}, {"distance_Å": 0.45, "r²SCAN": 5071.4, "LDA": 5053.0, "PBE0": 5066.9, "ωB97M-V": 5071.3, "Hartree–Fock": 5083.4, "MP2": 5077.4, "CCSD(T)": 5078.3, "ZBL": 5444.3, "Kr–C": 4740.5, "Molière": 5918.4}, {"distance_Å": 0.5, "r²SCAN": 3628.0, "LDA": 3613.6, "PBE0": 3624.6, "ωB97M-V": 3628.3, "Hartree–Fock": 3636.8, "MP2": 3631.1, "CCSD(T)": 3631.9, "ZBL": 3934.4, "Kr–C": 3384.8, "Molière": 4361.6}, {"distance_Å": 0.6, "r²SCAN": 1996.8, "LDA": 1985.8, "PBE0": 1994.4, "ωB97M-V": 1996.9, "Hartree–Fock": 2004.5, "MP2": 1998.4, "CCSD(T)": 1999.3, "ZBL": 2165.8, "Kr–C": 1819.3, "Molière": 2446.7}, {"distance_Å": 0.7, "r²SCAN": 1182.2, "LDA": 1172.9, "PBE0": 1180.3, "ωB97M-V": 1182.1, "Hartree–Fock": 1190.0, "MP2": 1183.9, "CCSD(T)": 1184.8, "ZBL": 1256.8, "Kr–C": 1031.3, "Molière": 1414.6}, {"distance_Å": 0.8, "r²SCAN": 721.9, "LDA": 714.4, "PBE0": 720.5, "ωB97M-V": 721.9, "Hartree–Fock": 729.0, "MP2": 723.5, "CCSD(T)": 724.3, "ZBL": 758.7, "Kr–C": 607.2, "Molière": 835.5}, {"distance_Å": 0.9, "r²SCAN": 450.4, "LDA": 444.4, "PBE0": 449.3, "ωB97M-V": 450.4, "Hartree–Fock": 456.2, "MP2": 451.3, "CCSD(T)": 452.1, "ZBL": 472.5, "Kr–C": 367.4, "Molière": 501.4}, {"distance_Å": 1.0, "r²SCAN": 289.5, "LDA": 284.7, "PBE0": 288.7, "ωB97M-V": 289.5, "Hartree–Fock": 294.5, "MP2": 290.0, "CCSD(T)": 290.7, "ZBL": 302.2, "Kr–C": 226.7, "Molière": 304.6}, {"distance_Å": 1.1, "r²SCAN": 191.9, "LDA": 187.9, "PBE0": 191.2, "ωB97M-V": 191.9, "Hartree–Fock": 196.4, "MP2": 192.2, "CCSD(T)": 192.8, "ZBL": 197.8, "Kr–C": 142.1, "Molière": 187.0}, {"distance_Å": 1.2, "r²SCAN": 130.4, "LDA": 126.9, "PBE0": 129.8, "ωB97M-V": 130.3, "Hartree–Fock": 134.6, "MP2": 130.5, "CCSD(T)": 131.2, "ZBL": 132.2, "Kr–C": 90.01, "Molière": 115.7}, {"distance_Å": 1.3, "r²SCAN": 90.01, "LDA": 86.92, "PBE0": 89.54, "ωB97M-V": 89.93, "Hartree–Fock": 93.97, "MP2": 90.13, "CCSD(T)": 90.76, "ZBL": 90.0, "Kr–C": 57.55, "Molière": 72.12}, {"distance_Å": 1.4, "r²SCAN": 62.71, "LDA": 60.0, "PBE0": 62.33, "ωB97M-V": 62.63, "Hartree–Fock": 66.42, "MP2": 62.84, "CCSD(T)": 63.42, "ZBL": 62.34, "Kr–C": 37.06, "Molière": 45.21}, {"distance_Å": 1.5, "r²SCAN": 43.91, "LDA": 41.51, "PBE0": 43.59, "ωB97M-V": 43.81, "Hartree–Fock": 47.35, "MP2": 44.04, "CCSD(T)": 44.55, "ZBL": 43.86, "Kr–C": 24.0, "Molière": 28.49}, {"distance_Å": 1.6, "r²SCAN": 30.82, "LDA": 28.7, "PBE0": 30.56, "ωB97M-V": 30.7, "Hartree–Fock": 34.0, "MP2": 30.95, "CCSD(T)": 31.39, "ZBL": 31.29, "Kr–C": 15.62, "Molière": 18.03}, {"distance_Å": 1.8, "r²SCAN": 15.25, "LDA": 13.55, "PBE0": 15.07, "ωB97M-V": 15.09, "Hartree–Fock": 17.99, "MP2": 15.39, "CCSD(T)": 15.71, "ZBL": 16.5, "Kr–C": 6.701, "Molière": 7.307}, {"distance_Å": 2.0, "r²SCAN": 7.582, "LDA": 6.18, "PBE0": 7.443, "ωB97M-V": 7.372, "Hartree–Fock": 9.953, "MP2": 7.73, "CCSD(T)": 7.934, "ZBL": 9.048, "Kr–C": 2.911, "Molière": 2.998}, {"distance_Å": 2.2, "r²SCAN": 3.803, "LDA": 2.622, "PBE0": 3.69, "ωB97M-V": 3.536, "Hartree–Fock": 5.861, "MP2": 3.947, "CCSD(T)": 4.052, "ZBL": 5.108, "Kr–C": 1.278, "Molière": 1.242}, {"distance_Å": 2.4, "r²SCAN": 1.952, "LDA": 0.962, "PBE0": 1.873, "ωB97M-V": 1.646, "Hartree–Fock": 3.592, "MP2": 2.105, "CCSD(T)": 2.12, "ZBL": 2.948, "Kr–C": 0.566, "Molière": 0.519}, {"distance_Å": 2.6, "r²SCAN": 0.534, "LDA": -0.087, "PBE0": 0.546, "ωB97M-V": 0.436, "Hartree–Fock": 1.928, "MP2": 0.821, "CCSD(T)": 0.855, "ZBL": 1.729, "Kr–C": 0.252, "Molière": 0.218}, {"distance_Å": 2.8, "r²SCAN": -0.224, "LDA": -0.715, "PBE0": -0.192, "ωB97M-V": -0.335, "Hartree–Fock": 0.995, "MP2": 0.062, "CCSD(T)": 0.065, "ZBL": 1.026, "Kr–C": 0.113, "Molière": 0.092}, {"distance_Å": 3.0, "r²SCAN": -0.65, "LDA": -1.199, "PBE0": -0.694, "ωB97M-V": -0.825, "Hartree–Fock": 0.472, "MP2": -0.447, "CCSD(T)": -0.468, "ZBL": 0.615, "Kr–C": 0.051, "Molière": 0.039}], "closest_approach": {"about": "The turning point of a head-on collision with that energy in the centre-of-mass frame, by interpolating each method's energies.", "values": [{"energy_eV": 1, "distance_Å": {"r²SCAN": 2.522, "LDA": 2.394, "PBE0": 2.52, "ωB97M-V": 2.496, "Hartree–Fock": 2.799, "MP2": 2.565, "CCSD(T)": 2.572, "ZBL": 2.81, "Kr–C": 2.26, "Molière": 2.25}, "formulas'_errors_in_%_of_r²SCAN's_distance": {"ZBL": 11.4, "Kr–C": -10.4, "Molière": -10.8}, "of_the_methods_but_Hartree–Fock": {"spread_in_%_of_r²SCAN's_distance": 7.0, "against_ZBL": "all stop the atoms closer together"}}, {"energy_eV": 3, "distance_Å": {"r²SCAN": 2.275, "LDA": 2.169, "PBE0": 2.264, "ωB97M-V": 2.246, "Hartree–Fock": 2.462, "MP2": 2.29, "CCSD(T)": 2.296, "ZBL": 2.394, "Kr–C": 1.993, "Molière": 2.0}, "formulas'_errors_in_%_of_r²SCAN's_distance": {"ZBL": 5.2, "Kr–C": -12.4, "Molière": -12.1}, "of_the_methods_but_Hartree–Fock": {"spread_in_%_of_r²SCAN's_distance": 5.5, "against_ZBL": "all stop the atoms closer together"}}, {"energy_eV": 10, "distance_Å": {"r²SCAN": 1.92, "LDA": 1.879, "PBE0": 1.916, "ωB97M-V": 1.915, "Hartree–Fock": 1.998, "MP2": 1.925, "CCSD(T)": 1.932, "ZBL": 1.966, "Kr–C": 1.705, "Molière": 1.73}, "formulas'_errors_in_%_of_r²SCAN's_distance": {"ZBL": 2.4, "Kr–C": -11.2, "Molière": -9.9}, "of_the_methods_but_Hartree–Fock": {"spread_in_%_of_r²SCAN's_distance": 2.8, "against_ZBL": "all stop the atoms closer together"}}, {"energy_eV": 30, "distance_Å": {"r²SCAN": 1.608, "LDA": 1.588, "PBE0": 1.605, "ωB97M-V": 1.606, "Hartree–Fock": 1.638, "MP2": 1.609, "CCSD(T)": 1.613, "ZBL": 1.613, "Kr–C": 1.448, "Molière": 1.489}, "formulas'_errors_in_%_of_r²SCAN's_distance": {"ZBL": 0.3, "Kr–C": -9.9, "Molière": -7.4}, "of_the_methods_but_Hartree–Fock": {"spread_in_%_of_r²SCAN's_distance": 1.6, "against_ZBL": "they disagree on the sign"}}, {"energy_eV": 100, "distance_Å": {"r²SCAN": 1.271, "LDA": 1.263, "PBE0": 1.27, "ωB97M-V": 1.271, "Hartree–Fock": 1.282, "MP2": 1.272, "CCSD(T)": 1.273, "ZBL": 1.272, "Kr–C": 1.177, "Molière": 1.231}, "formulas'_errors_in_%_of_r²SCAN's_distance": {"ZBL": 0.1, "Kr–C": -7.4, "Molière": -3.2}, "of_the_methods_but_Hartree–Fock": {"spread_in_%_of_r²SCAN's_distance": 0.8, "against_ZBL": "they disagree on the sign"}}, {"energy_eV": 300, "distance_Å": {"r²SCAN": 0.992, "LDA": 0.988, "PBE0": 0.991, "ωB97M-V": 0.992, "Hartree–Fock": 0.996, "MP2": 0.992, "CCSD(T)": 0.993, "ZBL": 1.002, "Kr–C": 0.942, "Molière": 1.003}, "formulas'_errors_in_%_of_r²SCAN's_distance": {"ZBL": 1.0, "Kr–C": -5.1, "Molière": 1.2}, "of_the_methods_but_Hartree–Fock": {"spread_in_%_of_r²SCAN's_distance": 0.5, "against_ZBL": "all stop the atoms closer together"}}, {"energy_eV": 1000, "distance_Å": {"r²SCAN": 0.733, "LDA": 0.732, "PBE0": 0.733, "ωB97M-V": 0.733, "Hartree–Fock": 0.735, "MP2": 0.734, "CCSD(T)": 0.734, "ZBL": 0.744, "Kr–C": 0.706, "Molière": 0.765}, "formulas'_errors_in_%_of_r²SCAN's_distance": {"ZBL": 1.5, "Kr–C": -3.8, "Molière": 4.4}, "of_the_methods_but_Hartree–Fock": {"spread_in_%_of_r²SCAN's_distance": 0.3, "against_ZBL": "all stop the atoms closer together"}}, {"energy_eV": 3000, "distance_Å": {"r²SCAN": 0.53, "LDA": 0.53, "PBE0": 0.53, "ωB97M-V": 0.53, "Hartree–Fock": 0.531, "MP2": 0.53, "CCSD(T)": 0.53, "ZBL": 0.544, "Kr–C": 0.519, "Molière": 0.564}, "formulas'_errors_in_%_of_r²SCAN's_distance": {"ZBL": 2.6, "Kr–C": -2.2, "Molière": 6.4}, "of_the_methods_but_Hartree–Fock": {"spread_in_%_of_r²SCAN's_distance": 0.2, "against_ZBL": "all stop the atoms closer together"}}]}, "momentum_transfer_cross_section": {"about": "The classical scattering integral of 1 − cos θ over the impact area, at that energy in the centre-of-mass frame, by our own quadrature. A calculated curve counts only where it's positive, so the pair's attraction is left out. The nuclear stopping is the energy that the moving atom loses to one at rest, integrated over the impact area, and so is that area times half its loss in a head-on collision. It's for the elements' mean masses, and leaves out electronic stopping.", "values": [{"energy_eV": 100, "area_Å²": {"r²SCAN": 5.89, "LDA": 5.8, "PBE0": 5.87, "ωB97M-V": 5.89, "Hartree–Fock": 6.0, "MP2": 5.89, "CCSD(T)": 5.91, "ZBL": 5.85, "Kr–C": 4.93, "Molière": 5.32}, "formulas'_errors_in_%_of_r²SCAN's_area": {"ZBL": -0.7, "Kr–C": -16.3, "Molière": -9.6}, "nuclear_stopping": {"Rb on Bi": {"energy_in_the_laboratory_eV": 141, "eV_Å²": {"r²SCAN": 342.0, "ZBL": 339.0}}, "Bi on Rb": {"energy_in_the_laboratory_eV": 345, "eV_Å²": {"r²SCAN": 836.0, "ZBL": 830.0}}}}, {"energy_eV": 300, "area_Å²": {"r²SCAN": 3.66, "LDA": 3.63, "PBE0": 3.65, "ωB97M-V": 3.66, "Hartree–Fock": 3.69, "MP2": 3.66, "CCSD(T)": 3.67, "ZBL": 3.69, "Kr–C": 3.24, "Molière": 3.62}, "formulas'_errors_in_%_of_r²SCAN's_area": {"ZBL": 0.9, "Kr–C": -11.5, "Molière": -1.0}, "nuclear_stopping": {"Rb on Bi": {"energy_in_the_laboratory_eV": 423, "eV_Å²": {"r²SCAN": 637.0, "ZBL": 643.0}}, "Bi on Rb": {"energy_in_the_laboratory_eV": 1034, "eV_Å²": {"r²SCAN": 1560.0, "ZBL": 1570.0}}}}, {"energy_eV": 1000, "area_Å²": {"r²SCAN": 2.05, "LDA": 2.04, "PBE0": 2.05, "ωB97M-V": 2.05, "Hartree–Fock": 2.06, "MP2": 2.05, "CCSD(T)": 2.05, "ZBL": 2.1, "Kr–C": 1.88, "Molière": 2.19}, "formulas'_errors_in_%_of_r²SCAN's_area": {"ZBL": 2.5, "Kr–C": -8.1, "Molière": 6.9}, "nuclear_stopping": {"Rb on Bi": {"energy_in_the_laboratory_eV": 1409, "eV_Å²": {"r²SCAN": 1190.0, "ZBL": 1220.0}}, "Bi on Rb": {"energy_in_the_laboratory_eV": 3445, "eV_Å²": {"r²SCAN": 2910.0, "ZBL": 2980.0}}}}, {"energy_eV": 3000, "area_Å²": {"r²SCAN": 1.11, "LDA": 1.11, "PBE0": 1.11, "ωB97M-V": 1.11, "Hartree–Fock": 1.12, "MP2": 1.11, "CCSD(T)": 1.12, "ZBL": 1.16, "Kr–C": 1.05, "Molière": 1.25}, "formulas'_errors_in_%_of_r²SCAN's_area": {"ZBL": 4.5, "Kr–C": -5.4, "Molière": 12.3}, "nuclear_stopping": {"Rb on Bi": {"energy_in_the_laboratory_eV": 4227, "eV_Å²": {"r²SCAN": 1940.0, "ZBL": 2030.0}}, "Bi on Rb": {"energy_in_the_laboratory_eV": 10335, "eV_Å²": {"r²SCAN": 4740.0, "ZBL": 4960.0}}}}]}, "electronic_states": {"about": "In r²SCAN. The screening is the energy as a share of the bare nuclei's repulsion. The spin is the excess of electrons with one spin over those with the other, or 2S. Where S² is well over S(S + 1), the determinant mixes several spin states, and its spin needn't be the true ground state's. Other methods' spins are given where their lowest configuration's differs. A dipole is positive if the second atom's end is. The next configuration's energy is over the lowest's, and is given only where one that was run lies within 1 eV. It has to differ in its numbers of σ, π, δ or φ electrons, or of doubly filled orbitals.", "values": [{"distance_Å": 0.35, "screening": 0.0826, "electrons": "41 σ, 48 π, 23 δ, 8 φ", "spin": 2, "S²": 2.01, "highest_filled_level_eV": -4.24, "dipole_D": -3.72, "next_configuration_eV": 0.6, "starts_tried": 18}, {"distance_Å": 0.4, "screening": 0.0652, "electrons": "42 σ, 48 π, 22 δ, 8 φ", "spin": 0, "S²": 1.16, "highest_filled_level_eV": -2.48, "dipole_D": -1.79, "spin_in_other_methods": {"Hartree–Fock": 4}, "starts_tried": 32}, {"distance_Å": 0.45, "screening": 0.0516, "electrons": "42 σ, 50 π, 22 δ, 6 φ", "spin": 6, "S²": 12.01, "highest_filled_level_eV": -3.24, "dipole_D": -0.09, "starts_tried": 25}, {"distance_Å": 0.5, "screening": 0.041, "electrons": "43 σ, 50 π, 22 δ, 5 φ", "spin": 6, "S²": 12.01, "highest_filled_level_eV": -3.98, "dipole_D": -1.0, "starts_tried": 24}, {"distance_Å": 0.6, "screening": 0.0271, "electrons": "44 σ, 50 π, 22 δ, 4 φ", "spin": 4, "S²": 6.01, "highest_filled_level_eV": -3.79, "dipole_D": -3.01, "next_configuration_eV": 0.78, "starts_tried": 20}, {"distance_Å": 0.7, "screening": 0.0187, "electrons": "44 σ, 52 π, 20 δ, 4 φ", "spin": 0, "S²": 0.0, "highest_filled_level_eV": -3.94, "dipole_D": -4.86, "next_configuration_eV": 0.45, "starts_tried": 18}, {"distance_Å": 0.8, "screening": 0.0131, "electrons": "44 σ, 52 π, 20 δ, 4 φ", "spin": 0, "S²": 0.0, "highest_filled_level_eV": -3.83, "dipole_D": -4.48, "starts_tried": 15}, {"distance_Å": 0.9, "screening": 0.00917, "electrons": "44 σ, 52 π, 20 δ, 4 φ", "spin": 0, "S²": 0.0, "highest_filled_level_eV": -3.85, "dipole_D": -4.41, "starts_tried": 14}, {"distance_Å": 1.0, "screening": 0.00655, "electrons": "44 σ, 52 π, 20 δ, 4 φ", "spin": 0, "S²": 0.0, "highest_filled_level_eV": -3.93, "dipole_D": -4.7, "starts_tried": 11}, {"distance_Å": 1.1, "screening": 0.00477, "electrons": "44 σ, 52 π, 20 δ, 4 φ", "spin": 0, "S²": 0.0, "highest_filled_level_eV": -3.98, "dipole_D": -5.2, "starts_tried": 11}, {"distance_Å": 1.2, "screening": 0.00354, "electrons": "44 σ, 52 π, 20 δ, 4 φ", "spin": 0, "S²": 0.0, "highest_filled_level_eV": -3.98, "dipole_D": -5.71, "starts_tried": 11}, {"distance_Å": 1.3, "screening": 0.00265, "electrons": "44 σ, 52 π, 20 δ, 4 φ", "spin": 0, "S²": 0.0, "highest_filled_level_eV": -3.94, "dipole_D": -6.1, "starts_tried": 14}, {"distance_Å": 1.4, "screening": 0.00199, "electrons": "44 σ, 52 π, 20 δ, 4 φ", "spin": 0, "S²": 0.0, "highest_filled_level_eV": -3.88, "dipole_D": -6.35, "starts_tried": 14}, {"distance_Å": 1.5, "screening": 0.00149, "electrons": "44 σ, 52 π, 20 δ, 4 φ", "spin": 0, "S²": 0.0, "highest_filled_level_eV": -3.83, "dipole_D": -6.47, "starts_tried": 10}, {"distance_Å": 1.6, "screening": 0.00112, "electrons": "44 σ, 52 π, 20 δ, 4 φ", "spin": 0, "S²": 0.0, "highest_filled_level_eV": -3.78, "dipole_D": -6.53, "starts_tried": 10}, {"distance_Å": 1.8, "screening": 0.000621, "electrons": "44 σ, 52 π, 20 δ, 4 φ", "spin": 0, "S²": 0.0, "highest_filled_level_eV": -3.69, "dipole_D": -6.6, "starts_tried": 10}, {"distance_Å": 2.0, "screening": 0.000343, "electrons": "44 σ, 52 π, 20 δ, 4 φ", "spin": 0, "S²": 0.0, "highest_filled_level_eV": -3.62, "dipole_D": -6.75, "starts_tried": 10}, {"distance_Å": 2.2, "screening": 0.000189, "electrons": "44 σ, 52 π, 20 δ, 4 φ", "spin": 0, "S²": 0.0, "highest_filled_level_eV": -3.54, "dipole_D": -7.05, "next_configuration_eV": 0.69, "starts_tried": 12}, {"distance_Å": 2.4, "screening": 0.000106, "electrons": "45 σ, 51 π, 20 δ, 4 φ", "spin": 2, "S²": 2.01, "highest_filled_level_eV": -3.33, "dipole_D": -6.94, "spin_in_other_methods": {"LDA": 0, "PBE0": 0, "MP2": 0, "CCSD(T)": 0}, "next_configuration_eV": 0.02, "starts_tried": 17}, {"distance_Å": 2.6, "screening": 3.14e-05, "electrons": "45 σ, 51 π, 20 δ, 4 φ", "spin": 2, "S²": 2.01, "highest_filled_level_eV": -3.08, "dipole_D": -7.97, "next_configuration_eV": 0.54, "starts_tried": 17}, {"distance_Å": 2.8, "screening": -1.42e-05, "electrons": "45 σ, 51 π, 20 δ, 4 φ", "spin": 2, "S²": 2.01, "highest_filled_level_eV": -2.9, "dipole_D": -8.77, "next_configuration_eV": 0.19, "starts_tried": 18}, {"distance_Å": 3.0, "screening": -4.41e-05, "electrons": "46 σ, 50 π, 20 δ, 4 φ", "spin": 2, "S²": 2.02, "highest_filled_level_eV": -2.97, "dipole_D": -8.1, "next_configuration_eV": 0.06, "starts_tried": 18}]}, "convergence_with_the_basis": [{"distance_Å": 0.5, "r²SCAN_eV": {"double_zeta": 3662.4, "triple_zeta": 3628.0, "quadruple_zeta": 3623.3}, "triple_over_quadruple_in_%": 0.1}, {"distance_Å": 1.0, "r²SCAN_eV": {"double_zeta": 292.4, "triple_zeta": 289.5, "quadruple_zeta": 288.5}, "triple_over_quadruple_in_%": 0.4}, {"distance_Å": 1.6, "r²SCAN_eV": {"double_zeta": 31.22, "triple_zeta": 30.82, "quadruple_zeta": 30.64}, "triple_over_quadruple_in_%": 0.6}, {"distance_Å": 2.2, "r²SCAN_eV": {"double_zeta": 3.868, "triple_zeta": 3.803, "quadruple_zeta": 3.75}, "triple_over_quadruple_in_%": 1.4}], "against_VASP": {"about": "How close VASP's PAW files can come. These are other runs than those above: r²SCAN without spin and with Fermi smearing of 0.3 eV, for the pair and its atoms, so that both codes treat spin and occupations alike. The values are free energies. VASP had its PBE-made files, a cubic box of 11 Å and the stated cutoff. Its error is against PySCF with all electrons, and includes those of its frozen cores, its overlapping spheres, its cutoff and its box, and that of PySCF's basis. The box's reached 3.5% in tests with Cs, at 3 eV. VASP's error is given as a percentage only where the all-electron repulsion is over 3 eV. A null is a run that didn't converge or finish, as VASP's may not where its spheres overlap far.", "values": [{"distance_Å": 1.1, "all_electrons_eV": 191.3, "VASP_eV": {"Rb_pv and Bi at 400 eV": 38.49, "Rb_sv and Bi_d at 400 eV": 163.4, "Rb_sv_GW and Bi_sv_GW at 900 eV": 205.4}, "error_in_%": {"Rb_pv and Bi at 400 eV": -79.9, "Rb_sv and Bi_d at 400 eV": -14.6, "Rb_sv_GW and Bi_sv_GW at 900 eV": 7.4}}, {"distance_Å": 1.2, "all_electrons_eV": 129.8, "VASP_eV": {"Rb_pv and Bi at 400 eV": 29.37, "Rb_sv and Bi_d at 400 eV": 119.3, "Rb_sv_GW and Bi_sv_GW at 900 eV": 140.7}, "error_in_%": {"Rb_pv and Bi at 400 eV": -77.4, "Rb_sv and Bi_d at 400 eV": -8.0, "Rb_sv_GW and Bi_sv_GW at 900 eV": 8.4}}, {"distance_Å": 1.3, "all_electrons_eV": 89.39, "VASP_eV": {"Rb_pv and Bi at 400 eV": 23.68, "Rb_sv and Bi_d at 400 eV": 87.42, "Rb_sv_GW and Bi_sv_GW at 900 eV": 94.82}, "error_in_%": {"Rb_pv and Bi at 400 eV": -73.5, "Rb_sv and Bi_d at 400 eV": -2.2, "Rb_sv_GW and Bi_sv_GW at 900 eV": 6.1}}, {"distance_Å": 1.4, "all_electrons_eV": 62.09, "VASP_eV": {"Rb_pv and Bi at 400 eV": 19.8, "Rb_sv and Bi_d at 400 eV": 62.91, "Rb_sv_GW and Bi_sv_GW at 900 eV": 64.1}, "error_in_%": {"Rb_pv and Bi at 400 eV": -68.1, "Rb_sv and Bi_d at 400 eV": 1.3, "Rb_sv_GW and Bi_sv_GW at 900 eV": 3.2}}, {"distance_Å": 1.5, "all_electrons_eV": 43.28, "VASP_eV": {"Rb_pv and Bi at 400 eV": 16.8, "Rb_sv and Bi_d at 400 eV": 44.54, "Rb_sv_GW and Bi_sv_GW at 900 eV": 43.8}, "error_in_%": {"Rb_pv and Bi at 400 eV": -61.2, "Rb_sv and Bi_d at 400 eV": 2.9, "Rb_sv_GW and Bi_sv_GW at 900 eV": 1.2}}, {"distance_Å": 1.6, "all_electrons_eV": 30.19, "VASP_eV": {"Rb_pv and Bi at 400 eV": 14.21, "Rb_sv and Bi_d at 400 eV": 31.2, "Rb_sv_GW and Bi_sv_GW at 900 eV": 30.23}, "error_in_%": {"Rb_pv and Bi at 400 eV": -52.9, "Rb_sv and Bi_d at 400 eV": 3.3, "Rb_sv_GW and Bi_sv_GW at 900 eV": 0.1}}, {"distance_Å": 1.8, "all_electrons_eV": 14.62, "VASP_eV": {"Rb_pv and Bi at 400 eV": 9.642, "Rb_sv and Bi_d at 400 eV": 15.07, "Rb_sv_GW and Bi_sv_GW at 900 eV": 14.63}, "error_in_%": {"Rb_pv and Bi at 400 eV": -34.0, "Rb_sv and Bi_d at 400 eV": 3.1, "Rb_sv_GW and Bi_sv_GW at 900 eV": 0.1}}, {"distance_Å": 2.0, "all_electrons_eV": 6.925, "VASP_eV": {"Rb_pv and Bi at 400 eV": 5.884, "Rb_sv and Bi_d at 400 eV": 7.186, "Rb_sv_GW and Bi_sv_GW at 900 eV": 7.012}, "error_in_%": {"Rb_pv and Bi at 400 eV": -15.0, "Rb_sv and Bi_d at 400 eV": 3.8, "Rb_sv_GW and Bi_sv_GW at 900 eV": 1.2}}, {"distance_Å": 2.2, "all_electrons_eV": 3.061, "VASP_eV": {"Rb_pv and Bi at 400 eV": 3.123, "Rb_sv and Bi_d at 400 eV": 3.245, "Rb_sv_GW and Bi_sv_GW at 900 eV": 3.163}, "error_in_%": {"Rb_pv and Bi at 400 eV": 2.0, "Rb_sv and Bi_d at 400 eV": 6.0, "Rb_sv_GW and Bi_sv_GW at 900 eV": 3.3}}, {"distance_Å": 2.4, "all_electrons_eV": 1.0, "VASP_eV": {"Rb_pv and Bi at 400 eV": 1.244, "Rb_sv and Bi_d at 400 eV": 1.14, "Rb_sv_GW and Bi_sv_GW at 900 eV": 1.104}}]}, "run_times": ["a free atom's levels in PySCF, in r²SCAN and then Hartree–Fock, to choose its frozen core, 2 runs (1 atoms): 5 to 11 s each on 16 vCPUs (AMD EPYC, Intel Xeon).", "all-electron runs of a free atom in PySCF: a search of its configurations in r²SCAN, and then LDA, PBE0, ωB97M-V, Hartree–Fock, MP2 and CCSD(T), 2 runs (1 atoms): 30 to 89 s each on 16 vCPUs (AMD EPYC).", "all-electron runs of the pair at each distance in PySCF: a search of its configurations in r²SCAN, and then LDA, PBE0, ωB97M-V, Hartree–Fock, MP2 and CCSD(T) (2 atoms): 5,097 s on 32 vCPUs (AMD EPYC).", "a search of the pair's configurations, in all-electron Hartree–Fock in PySCF (2 atoms): 2,932 s on 32 vCPUs (AMD EPYC).", "all-electron r²SCAN single points without spin in PySCF, of the pair and its atoms (2 atoms): 360 s on 16 vCPUs (AMD EPYC)."]}